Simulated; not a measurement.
{"material": "amorphous Ta₈₀Hf₁₃Si₇ oxide", "nominal_atomic_percent": {"Hf": 3.82, "O": 70.59, "Si": 2.06, "Ta": 23.53}, "how_its_cells_were_made": "The learned potential PET-MAD-S 1.6 cooled 6 melts of about 102 atoms (starting temperature 4100 to 4400 K) at 89 to 96 K/ps, with its pressure corrected to DFT's, to 45% of their starting temperature, and then to 300 K in a few ps. VASP, in r²SCAN+rVV10 without spin, then relaxed each glass's atoms and volume at 0 K. Springs kept the hot anions from pairing. So fast a quench leaves more disorder than a real glass has, and the composition may really crystallise or unmix.", "cell": "Number 5 of 6. One cell's values scatter about the glass's.", "atoms_in_the_cell": {"Hf": 4, "O": 72, "Si": 2, "Ta": 24}, "structure": {"method": "A learned potential's quench, last relaxed in r²SCAN+rVV10 by our DFT code.", "cubic_cell_side_angstrom": 11.095, "positions_angstrom": {"Hf": [[2.15, 6.13, 1.84], [5.26, 8.46, 9.46], [10.43, 6.17, 0.23], [2.92, 2.59, 7.72]], "O": [[4.22, 6.78, 6.11], [1.58, 5.01, 11.09], [4.56, 6.72, 8.87], [7.76, 2.4, 7.51], [1.29, 3.2, 6.62], [8.63, 5.89, 1.28], [8.68, 8.56, 2.74], [8.82, 0.52, 4.14], [5.64, 10.66, 9.67], [7.95, 8.4, 6.05], [1.02, 2.12, 3.93], [4.82, 2.02, 8.51], [6.99, 8.69, 8.5], [7.69, 3.08, 0.67], [4.0, 4.27, 7.27], [9.44, 4.33, 7.58], [4.75, 0.12, 4.03], [6.29, 6.39, 4.79], [9.49, 2.77, 3.01], [7.32, 4.33, 3.11], [2.88, 0.46, 8.03], [0.84, 7.46, 0.37], [2.51, 8.87, 1.78], [1.12, 8.59, 9.02], [2.58, 0.41, 2.5], [5.42, 1.93, 0.09], [1.94, 6.67, 4.03], [10.34, 4.1, 0.56], [0.56, 10.33, 11.09], [10.63, 1.72, 10.16], [6.8, 2.07, 4.87], [2.13, 8.08, 6.76], [9.74, 2.33, 5.78], [10.8, 4.56, 4.44], [6.63, 7.07, 2.52], [2.34, 9.59, 4.6], [1.95, 4.26, 2.46], [6.85, 9.61, 4.01], [0.06, 6.32, 2.39], [8.0, 0.69, 10.75], [9.45, 10.16, 9.29], [7.29, 4.18, 9.43], [6.91, 4.91, 7.03], [2.0, 5.91, 8.46], [4.13, 2.58, 2.95], [9.07, 6.61, 4.32], [10.63, 6.04, 9.33], [4.32, 4.18, 10.04], [6.83, 0.77, 2.2], [3.29, 6.91, 0.15], [9.65, 0.06, 1.7], [8.94, 10.81, 6.74], [0.08, 10.77, 4.09], [5.76, 4.82, 1.11], [4.84, 10.3, 1.28], [0.43, 1.86, 1.53], [9.99, 8.04, 7.63], [6.4, 0.28, 6.79], [3.88, 1.86, 5.96], [9.25, 7.81, 10.97], [5.08, 4.2, 4.67], [4.35, 8.46, 3.83], [2.51, 2.46, 0.53], [1.67, 3.07, 9.23], [0.04, 8.34, 4.94], [0.18, 5.97, 6.35], [4.26, 9.49, 7.57], [6.28, 7.66, 10.95], [3.99, 5.96, 2.69], [0.95, 10.32, 6.66], [7.4, 9.72, 0.98], [3.27, 9.36, 9.88]], "Si": [[0.77, 9.79, 5.12], [7.9, 3.96, 7.93]], "Ta": [[5.22, 5.2, 6.25], [0.88, 3.07, 10.92], [7.54, 7.81, 4.36], [3.08, 7.78, 5.0], [3.25, 5.7, 9.82], [8.0, 10.49, 2.82], [8.6, 9.25, 7.75], [7.76, 7.79, 0.99], [8.69, 4.0, 1.86], [2.27, 2.4, 2.46], [10.92, 6.49, 4.29], [8.12, 1.27, 6.01], [1.82, 8.98, 0.03], [10.61, 1.25, 3.15], [5.01, 0.27, 8.0], [0.43, 6.95, 8.01], [4.97, 1.9, 4.5], [6.29, 0.28, 0.41], [9.87, 0.17, 10.76], [2.32, 9.65, 7.89], [10.75, 3.88, 6.19], [5.73, 5.44, 3.03], [6.02, 3.67, 10.79], [3.74, 10.1, 2.8]]}}, "density": {"method": "The volume that VASP's r²SCAN+rVV10 gave after the learned potential's quench.", "known_error": "It was 4% from the measured density (root mean square) in 45 oxide glasses and dense films.", "g_per_cm3": 7.62}, "thermal_conductivity": {"method": "Calculated by the harmonic theory of Allen and Feldman, in r²SCAN+rVV10 without spin, by our plane-wave PAW DFT code. That relaxed the cell's atoms again at its volume, to 0.003 eV/Å, and found its force constants by perturbation theory, at 500 eV and Γ. They were interpolated to 4×4×4 wavevectors, with the long-ranged forces of the Born charges. A mode's diffusivity sums its couplings to the others by the heat flux, and we gave that sum's delta function a Gaussian's standard deviation of 1.1 meV, which is four spacings of the lower half of the modes. The modes have Bose–Einstein statistics, and the structure is frozen at every temperature. Anharmonicity, the long free paths of sound waves, any electrons' heat and a film's interfaces are left out.", "known_error": "It usually reads low, and it failed its check on films. For about 55 bulk oxide glasses at room temperature, it gave a median 0.8 of the measured value, and 0.65 to 1.1 for eight in ten. About a quarter of those were measured as diffusivities, which we multiplied by our own heat capacities. For 19 oxide and nitride films the median was 0.8 too, but that range was 0.5 to 1.6, and it predicted the changes between one laboratory's films no better than assuming none. In–Zn and In–Ga–Zn oxides read 0.45 to 0.75, and no oxide of Hf or Zr could be checked. Other temperatures are nearly unchecked, and the cold values can be much lower still, as Si₃N₄'s was at 100 K.", "at_300_k_w_per_m_k": 0.696, "along_x_y_and_z_at_300_k_w_per_m_k": [0.708, 0.688, 0.691], "by_temperature_w_per_m_k": {"100 K": 0.373, "150 K": 0.495, "200 K": 0.582, "250 K": 0.647, "300 K": 0.696, "400 K": 0.762, "500 K": 0.802, "600 K": 0.828}}, "dielectric_response": {"method": "Perturbation theory in r²SCAN+rVV10 by our DFT code, on a shifted 2×2×2 mesh, with the ions' part from the harmonic modes at Γ. One soft mode can dominate that part in a cell.", "known_error": "These weren't themselves checked against measurements. In 356 oxide cells both constants were a median 2% above those of a method in VASP, whose static constant erred by about 25% against measured oxides. That one was 1.6 to 1.8 times too high for five of nine films with much La or Zr, and only 0.4 to 0.6 of the four highest measured constants, those of Nb₂O₅, SrTa₂O₆, LaLuO₃ and a bismuth borate.", "electronic_dielectric_constant": 4.25, "static_dielectric_constant": 18.2, "mean_born_charges_e": {"Hf": 5.7, "O": -2.46, "Si": 4.16, "Ta": 6.08}}, "run_times": ["r²SCAN+rVV10 relaxation, perturbation theory with a field and Allen–Feldman sums in our DFT code (102 atoms): 638 s on 16 vCPUs (AMD EPYC)."]}